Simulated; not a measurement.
{"formula": "HfCrCo4", "space_group": "F-43m", "property": "magnetic moments under pressure", "method": {"name": "r²SCAN, from cells of slightly less and more volume with the shape and atoms relaxed, at 0 K", "program": "dft", "known_error": "In our tests of r²SCAN on three strongly magnetic metals, the net moment's fall with pressure was within 12% of the measured one in two of them, but three times too small in YFe₂, and in 29 crystals whose d ln m/d ln V was 1 or more, another meta-GGA found no magnetic order in half, and typically differed by a factor of two in the rest."}, "notes": ["The values leave out spin–orbit coupling.", "The remaining notes are on the crystal's structure and ground state.", "r²SCAN puts the magnetic metals Cr, Fe and Co too low in energy beside many of their compounds, so one that has been made can seem unstable, most of all where that element is among its competing phases.", "r²SCAN can give a metal moments that are too large, or that the real one lacks, and can choose the wrong order."], "caution": "Some of these results are doubtful; see the notes after them.", "values": {"log_moment_slope_with_log_volume": 0.89, "hydrostatic_bulk_modulus_GPa": 173}, "structure": {"cell": {"a": 6.776}, "sites": [["Hf", "4a", 0, 0, 0], ["Cr", "4c", 0.25, 0.25, 0.25], ["Co", "16e", 0.6248, 0.6248, 0.6248]], "relaxed_in": "r²SCAN", "starting_structure": "a calculated one from the Alexandria database"}, "ground_state": {"method": "r²SCAN", "program": "dft", "energy_above_hull_meV_per_atom": 43, "magnetic_order": "ferromagnetic"}, "notes_on_the_results": {"notes": ["With 2% less and more volume (steps of 0.02 in ln V), and the shape and atoms relaxed, in the same magnetic order, the pressure changes by +3.63 and −3.29 GPa, which is a bulk modulus of 173 GPa.", "The integral of the spin density's size, which is 1.92 μB per atom, changes by −1.77% when squeezed and by +1.78% when stretched, so d ln m/d ln V is 0.89. The net moment changes by −0.151 and +0.159 μB per formula unit.", "Its elastic constants didn't settle whether the structure is mechanically stable, and these results are for it with its symmetry kept."]}, "run_times": {"this_property": ["r²SCAN relaxation in a fixed cell, 3 runs (6 atoms, 11×11×11 k-mesh, spin-polarised): from 11 s (1 step) to 16 s (3 steps) on 16 vCPUs (Intel Xeon), summing to 42 s."]}}